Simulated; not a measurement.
{"formula": "NbNiGa", "space_group": "F-43m", "property": "Raman spectrum", "method": {"name": "harmonic modes at Γ, from force constants, Born charges and Raman tensors by perturbation theory in r²SCAN, with Placzek's formula for a powder's areas at 532 nm and 300 K, off resonance", "program": "The DFT code, with our own scripts for the modes, their symmetries and their areas", "known_error": "In our tests on 40 insulators, half of 110 measured Raman lines were met within 1.4%, and nine in ten within 7%."}, "notes": ["Strongest means of largest area. Widths aren't calculated, and a narrow line may stand taller.", "Stability away from Γ wasn't calculated.", "The remaining notes are on the crystal's structure and ground state.", "In an intermetallic compound, boride, carbide or silicide of a transition metal, the gap in r²SCAN can be too wide as well as too narrow."], "caution": "Some of these results are doubtful; see the notes after them.", "structure": {"cell": {"a": 5.71}, "sites": [["Nb", "4a", 0, 0, 0], ["Ni", "4c", 0.25, 0.25, 0.25], ["Ga", "4b", 0.5, 0.5, 0.5]], "relaxed_in": "r²SCAN", "starting_structure": "a calculated one from the Alexandria database"}, "values": {"lines_allowed_by_symmetry": 2, "strongest_line_cm-1": null, "strongest_line_percent_of_area": null, "strongest_line_efficiency_1e-9_per_cm_per_sr": null, "total_efficiency_1e-9_per_cm_per_sr": null, "lines": [{"frequency_cm-1": 222, "symmetry": "T2", "area_percent_of_strongest": null, "kinetic_energy_and_motion": "Ga 65%, Nb 33%"}, {"frequency_cm-1": 271, "symmetry": "T2", "area_percent_of_strongest": null, "kinetic_energy_and_motion": "Ni 71%, Nb 25%"}], "optical_modes_by_where_symmetry_allows_them": {"Raman and infrared": "2T2"}, "mean_electronic_permittivity": 28.98}, "ground_state": {"method": "r²SCAN", "program": "dft", "energy_above_hull_meV_per_atom": 0, "magnetic_order": "none"}, "notes_on_the_results": {"notes": ["In r²SCAN the least direct gap is only 0.33 eV, under our limit of 0.7 eV, below which a response of third order depends strongly on the gap, and may not be converged. So the lines' areas are unsettled, and nothing that rests on them counts as a value.", "By the unsettled areas, the line of largest area, at 222 cm⁻¹ and of symmetry T2, has an efficiency of 484 × 10⁻⁹ per cm and steradian, and 50% of the area of all the transverse lines. Together, they have 960 × 10⁻⁹ per cm and steradian.", "The line at 271 cm⁻¹ is 98% as strong as the strongest, so a small error could make them change places.", "With a least direct gap of only 0.33 eV in r²SCAN, the Raman strengths are rough, and in our test a gap of 1.2 eV gave ZnO the wrong strongest line. They grow fast as a gap narrows, so any error in the gap shows in them, and a laser of 2.33 eV that is near the real gap, or above it, gives other strengths, by resonance.", "Polar modes are given at their transverse frequencies, with only the Raman area that is scattered within about 15 cm⁻¹ of those. Their longitudinal and oblique waves scatter at other frequencies, up to 304 cm⁻¹, and are left out of the lines, the total and the shares."]}, "run_times": {"this_property": ["r²SCAN DFPT Γ-point phonons, permittivity and Born charges with their ground state (3 atoms, 9×9×9 k-mesh, 14×14×14 k-mesh for the density and further k-points of its own for the field's response): 39 s on 4 vCPUs (AMD EPYC).", "r²SCAN DFPT Raman tensors and χ⁽²⁾ with their ground state (3 atoms, 6×6×6 k-mesh, 11×11×11 k-mesh for the density and further k-points of its own for the field's response): 83 s on 16 vCPUs (AMD EPYC).", "Together these used 25 vCPU-minutes."]}}